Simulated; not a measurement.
{"formula": "Ba4ZrAs4", "space_group": "P4_2/nmc", "property": "refractive index and optical absorption", "method": {"name": "r²SCAN+rVV10 by independent particles, moved to HSE06's gap, without excitons, local fields, phonons or spin–orbit coupling", "program": "dft", "known_error": "In our tests on 54 crystals with direct gaps over 1.2 eV, it missed the refractive index measured below the gap by 3% on average, while Abbe numbers were about a quarter too high, and absorption near the edge was often only half the measured."}, "notes": ["The onsets share the error of HSE06's gap. In our tests on 150 semiconductors to which it gave 1 to 4 eV, HSE06 missed the measured gap by 0.3 eV on average, and was up to about 1 eV too narrow in ionic ones.", "Coordinates of k are in the reciprocal axes of the conventional cell.", "The remaining notes are on the crystal's structure and ground state.", "The gap in r²SCAN+rVV10 is typically 20 to 30% too narrow, by our tests."], "caution": "Some of these results are doubtful; see the notes after them.", "values": {"refractive_index_at_long_wavelengths": 2.86, "electronic_permittivity": 8.15, "refractive_index_at_589_nm": 3.57, "refractive_index_at_589_nm_by_polarisation": {"across c": 3.51, "along c": 3.7}, "birefringence_at_long_wavelengths": 0.052, "birefringence_at_589_nm": 0.186, "abbe_number": null, "onset_of_direct_absorption_at_1_per_μm_eV": 1.59, "onset_above_band_gap_eV": 0.13, "onset_of_direct_absorption_at_10_per_μm_eV": 2.01, "direct_absorption_at_589_nm_per_μm": 16, "efficiency_of_an_ideal_solar_cell_0.5_μm_thick_by_direct_absorption_percent": 28.4}, "structure": {"origin_choice": 2, "cell": {"a": 9.421, "c": 7.131}, "sites": [["Ba", "8g", 0.25, 0.0254, 0.5838], ["Zr", "2a", 0.75, 0.25, 0.75], ["As", "8g", 0.25, 0.5224, 0.044]], "relaxed_in": "r²SCAN+rVV10", "starting_structure": "a calculated one from the Alexandria database"}, "ground_state": {"method": "r²SCAN+rVV10", "program": "dft", "energy_above_hull_meV_per_atom": 3, "magnetic_order": "none"}, "notes_on_the_results": {"notes": ["Every transition is moved up by 0.34 eV, which makes the least direct gap 1.48 eV, as in HSE06. That is also its band gap, to within 0.02 eV.", "The transition across r²SCAN+rVV10's least direct gap, at a point near k = (0, 0, 0.05), is weak: its Kane energy 2|p|²/m is 0.17 eV, as a mean over polarisations (0.26 across c and 0.00 along c). That is summed over the 2 transitions within about 0.03 eV of the lowest. The first transition at that point whose mean Kane energy is 1 eV or more lies 0.13 eV higher.", "Some polarisation reaches 1 per μm at 1.58 eV, and at 1.91 eV all of them do, a spread of 0.33 eV. By axis, it is first reached at 1.58 eV across c and 1.91 eV along c.", "Up to 8 eV, the mean ε₂, smoothed, has peaks of 9.6 at 3.2 eV and 9.2 at 4.1 eV.", "Light of 589 nm lies above the direct gap, so the index there is the real part of a complex one, which we haven't tested and which can change fast with the wavelength. The mean index doesn't rise from 656 nm to 486, where it is 3.48 and 3.27, so it has no Abbe number.", "Sunlight (AM1.5G) offers 30.4 mA/cm² above the band gap of 1.46 eV, of which a film 500 nm thick on a mirror, with no reflection at its front, absorbs 26.6. With only the radiative loss of a perfect absorber with that gap, a film's efficiency would be 28.4%.", "Spin–orbit coupling, which is left out, narrows the band gap by 0.09 eV, and may move the onsets by as much."]}, "run_times": {"this_property": ["HSE06 single point with band energies (18 atoms, 36 k-points, bands at 7 k-points): 44 s on 32 vCPUs (AMD EPYC).", "r²SCAN+rVV10 single point with independent-particle optics, 2 runs (18 atoms, 36 k-points): 57 s (1 k-point for the optics, 81 empty bands) and 17 min (158 empty bands) on 4 vCPUs (AMD EPYC).", "Together these used 96 vCPU-minutes."]}}